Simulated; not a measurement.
{"formula": "C19H15O2P", "space_group": "P-1", "property": "Bader charges", "method": {"name": "r²SCAN+rVV10, with Bader's analysis of the density", "program": "our DFT code", "known_error": "In our tests on over 100 crystals, our DFT code's and VASP's mean charges of an element differed by 0.01 e in the median, and by about 0.3 e at most, in perchlorates, where our DFT code's match a calculation with all the electrons."}, "notes": ["Sites are numbered by element in the order of the structure's list, and are given only where an element's atoms differ by 0.05 e or more.", "A Bader charge is not an oxidation state: in a salt it's usually smaller, and in an alloy it also counts how the atoms share the space.", "Our own script averages the atoms' charges, and gives any maximum of the density on a bond between two like atoms of a non-metal or metalloid to those atoms.", "The remaining notes are on the crystal's structure and ground state.", "In a crystal of molecules, the gap in r²SCAN+rVV10 was typically 35 to 45% narrower than by G₀W₀ in our tests."], "values": {"mean_charges_e": {"C": -0.04, "H": 0.1, "P": 1.72, "O": -1.24}, "charges_of_unlike_sites_e": {"C1": -0.01, "C2": -0.05, "C3": -0.04, "C4": -0.04, "C5": -0.58, "C6": -0.58, "C7": -0.04, "C8": -0.05, "C9": -0.6, "C10": 1.63, "C11": -0.05, "C12": -0.03, "C13": -0.01, "C14": -0.03, "C15": -0.04, "C16": -0.05, "C17": -0.04, "C18": -0.03, "C19": -0.03, "H1": 0.04, "H2": 0.05, "H3": 0.09, "H4": 0.05, "H5": 0.05, "H6": 0.04, "H7": 0.07, "H8": 0.06, "H9": 0.06, "H10": 0.06, "H11": 0.06, "H12": 0.66, "H13": 0.04, "H14": 0.05, "H15": 0.07}, "mean_basin_volumes_Å3": {"C": 10.9, "H": 6.4, "P": 16.3, "O": 16.6}}, "structure": {"cell": {"a": 5.461, "b": 10.669, "c": 13.043, "alpha": 92.66, "beta": 100.91, "gamma": 102.17}, "sites": [["C", "2i", 0.0225, 0.4691, 0.1736], ["C", "2i", 0.0143, 0.73, 0.5179], ["C", "2i", 0.0398, 0.0879, 0.7736], ["C", "2i", 0.028, 1.0132, 0.1667], ["C", "2i", 0.0756, 0.8067, 0.2273], ["C", "2i", 0.1116, 0.548, 0.2695], ["C", "2i", 0.1431, 0.3711, 0.15], ["C", "2i", 0.13, 0.7901, 0.6174], ["C", "2i", 0.1454, 0.7423, 0.4354], ["C", "2i", 0.2016, 0.514, 0.9028], ["C", "2i", 0.2117, 1.0102, 0.1063], ["C", "2i", 0.2615, 0.8051, 0.1674], ["C", "2i", 0.3116, 0.5179, 0.3407], ["C", "2i", 0.3491, 0.348, 0.2206], ["C", "2i", 0.3277, 0.9061, 0.1068], ["C", "2i", 0.3794, 0.8631, 0.6355], ["C", "2i", 0.3992, 0.8126, 0.4557], ["C", "2i", 0.4301, 0.4204, 0.317], ["C", "2i", 0.5156, 0.8719, 0.5551], ["H", "2i", 0.0659, 0.9067, 0.8345], ["H", "2i", 0.0226, 0.7806, 0.6796], ["H", "2i", 0.0731, 0.314, 0.0752], ["H", "2i", 0.1825, 0.3242, 0.4966], ["H", "2i", 0.1866, 0.086, 0.7282], ["H", "2i", 0.2608, 0.0882, 0.0582], ["H", "2i", 0.3553, 0.725, 0.1679], ["H", "2i", 0.2888, 0.0725, 0.4305], ["H", "2i", 0.3805, 0.5741, 0.4159], ["H", "2i", 0.4443, 0.2735, 0.2011], ["H", "2i", 0.4696, 0.913, 0.712], ["H", "2i", 0.4554, 0.5943, 0.0238], ["H", "2i", 0.4715, 0.9029, 0.0603], ["H", "2i", 0.5047, 0.8227, 0.3927], ["H", "2i", 0.4108, 0.598, 0.6266], ["P", "2i", 0.0425, 0.3233, 0.6953], ["O", "2i", 0.2921, 0.4177, 0.8981], ["O", "2i", 0.3, 0.611, 0.9753]], "relaxed_in": "r²SCAN+rVV10", "starting_structure": "a measured one from the Crystallography Open Database"}, "ground_state": {"method": "r²SCAN+rVV10", "program": "our DFT code", "energy_above_hull_meV_per_atom": 211, "magnetic_order": "none"}, "notes_on_the_results": {"notes": ["The basins leave out 3% of the cell, where the density is under 0.001 electrons per bohr³.", "The remaining notes are on the crystal's structure and ground state.", "Its volume ends 9% smaller than in the measured structure from which it began. The calculation leaves out thermal and zero-point expansion."]}, "run_times": {"this_property": ["Our DFT code, r²SCAN+rVV10 single point with Bader charges (74 atoms, 56 k-points): 53 s on 16 vCPUs (Intel Xeon)."]}}